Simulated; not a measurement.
{"formula": "BN", "space_group": "F-43m", "property": "relaxed structure and ground state", "method": {"name": "r²SCAN+D4", "program": "dft", "in_general": "The crystal is relaxed with density functional theory in a plane-wave PAW code, using r²SCAN+D4, with spin. That is r²SCAN, a meta-GGA functional, with the D4 correction for dispersion forces. DFT starts from a learned potential's guess (PET-MAD or PET-OMat) where that lies near the starting structure, and from the starting structure too where the guess goes far. A few collinear magnetic orders are tried wherever a moment survives, and the relaxation keeps the starting symmetry unless such an order lowers it. All this is at 0 K, for perfectly ordered crystals, without zero-point energy, spin–orbit coupling or a Hubbard U. D4 adds an attraction between pairs of atoms, whose strength goes by their elements, their numbers of neighbours and their estimated charges, and a term for triples. For many elements the pairs' strength can change abruptly with the number of neighbours, which put steps of up to 40 meV per atom in the energies of their measured crystals as we scaled the cells. Such steps turned up with Be, Na, Mg, K, Ca, Cr, Mn, Fe, Co, Ni, Rb, Sr, Tc, Ru, Pd, In, Sn, Cs, Ba, Eu, Re, Os, Tl and Pb, though seldom with some of them. Smaller ones, of up to about 7 meV per atom, also turned up with some of the other elements, most often Mo and W."}, "structure": {"cell": {"a": 3.603}, "sites": [["B", "4a", 0, 0, 0], ["N", "4c", 0.25, 0.25, 0.25]], "relaxed_in": "r²SCAN+D4", "starting_structure": "a measured one from the Crystallography Open Database", "before_relaxation": {"space_group": "F-43m", "cell": {"a": 3.615}, "sites": [["B", "4a", 0, 0, 0], ["N", "4c", 0.25, 0.25, 0.25]]}}, "values": {"volume_Å3_per_atom": 5.85, "density_g_per_cm3": 3.52, "formation_energy_eV_per_atom": -1.373, "band_gap_eV": 5.01, "least_direct_gap_eV": 9.62, "magnetic_order": "none"}, "measured": ["Measured at an unlisted temperature: a = 3.615 Å (Wyckoff, Crystal Structures, volume 1, 1963; COD 9008834). That crystal was made under high pressure. The relaxed volume is 1.0% smaller."], "notes_on_the_results": {"notes": ["Relaxed BN: space group F-43m, 2 atoms in the primitive cell, 5.85 Å³ per atom, 3.52 g/cm³", "Neighbours: B has 4 N at 1.56 Å. N has 4 B at 1.56 Å.", "Formation energy: −1.373 eV per atom, from α-rhombohedral B (space group R-3m) and N₂ molecules.", "Magnetism: no moments survive from a start with parallel spins.", "Band gap (r²SCAN+D4): 5.01 eV, indirect, from Γ to X. The least direct gap is 9.62 eV, at Γ."]}, "run_times": {"this_calculation": ["r²SCAN+D4 single point, 2 runs (2 atoms): 2 s (9×9×9 k-mesh, spin-polarised) and 4 s (15×15×15 k-mesh) on 4 vCPUs (Intel Xeon).", "r²SCAN+D4 relaxation (2 atoms, 9×9×9 k-mesh, 4 steps): 5 s on 4 vCPUs (Intel Xeon).", "r²SCAN+D4 single point with band energies, 2 runs (2 atoms, 9×9×9 k-mesh): 1 s (bands at 146 k-points) and 2 s (bands at 5 k-points) on 4 vCPUs (Intel Xeon).", "Together these used 56 vCPU-seconds."]}}